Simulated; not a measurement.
{"formula": "HoAu2", "space_group": "I4/mmm", "property": "relaxed structure and ground state", "method": {"name": "vdW-DF3-opt2", "program": "VASP 6.6.1", "in_general": "The crystal is relaxed with density functional theory in VASP, a plane-wave PAW code, using vdW-DF3-opt2, a nonlocal van der Waals functional, with spin. DFT starts from a learned potential's guess (PET-MAD or PET-OMat) where that lies near the starting structure, and from the starting structure too where the guess goes far. A few collinear magnetic orders are tried wherever a moment survives, and the relaxation keeps the starting symmetry unless such an order lowers it. All this is at 0 K, for perfectly ordered crystals, without zero-point energy, spin–orbit coupling or a Hubbard U. VASP gives the energies, forces and stresses, and our own optimiser moves the atoms and the cell, with the stress corrected for the finite cutoff.", "caveats": ["Holding 4f in the core can leave false steps in formation energy against La and Lu, which keep it in the valence. We haven't measured them in vdW-DF3-opt2. A frozen 4f shell overstates the lanthanides' contraction. In our r²SCAN tests against measured cells, insulators' volumes were typically 2% too large with Pr or Nd and 1 to 2% too small with Dy to Tm, against 0.5% too large with Y, La or Lu.", "Our PAW files hold the 4f electrons of Ho in the core, as those of a trivalent ion, so its 4f moments and levels are left out unless a method treats that shell by name."]}, "notes": ["Ho is calculated as trivalent, with its 4f electrons held in the core, so their moment and levels are left out.", "Holding 4f in the core can leave false steps in formation energy against La and Lu, which keep it in the valence. We haven't measured them in vdW-DF3-opt2. A frozen 4f shell overstates the lanthanides' contraction. In our r²SCAN tests against measured cells, insulators' volumes were typically 2% too large with Pr or Nd and 1 to 2% too small with Dy to Tm, against 0.5% too large with Y, La or Lu."], "values": {"volume_Å3_per_atom": 20.31, "density_g_per_cm3": 15.23, "formation_energy_eV_per_atom": -0.931, "band_gap_eV": 0.0, "magnetic_order_without_4f_moments": "none"}, "structure": {"cell": {"a": 3.689, "c": 8.953}, "sites": [["Ho", "2a", 0, 0, 0], ["Au", "4e", 0, 0, 0.3351]], "relaxed_in": "vdW-DF3-opt2", "starting_structure": "a measured one from the Crystallography Open Database", "before_relaxation": {"space_group": "I4/mmm", "cell": {"a": 3.677, "c": 8.94}, "sites": [["Ho", "2a", 0, 0, 0], ["Au", "4e", 0, 0, 0.333]]}}, "measured": ["Measured at an unlisted temperature: a = 3.677 Å and c = 8.940 Å (Atoji, The Journal of Chemical Physics, 1972; COD 1510419). The relaxed volume is 0.8% larger. In the measured cell, the relaxed fractional coordinates put every atom within 0.02 Å of its measured place."], "notes_on_the_results": {"notes": ["Relaxed HoAu₂: space group I4/mmm, 3 atoms in the primitive cell, 20.31 Å³ per atom, 15.23 g/cm³", "Neighbours: Ho has 10 Au at 3.00 Å and 4 Ho at 3.69 Å. Au has 5 Au (1 at 2.95 and 4 at 3.02 Å) and 5 Ho at 3.00 Å.", "Formation energy: −0.931 eV per atom, from hcp Ho (space group P6_3/mmc) and fcc Au (space group Fm-3m).", "Magnetism: no moments. No lower state came from starting with parallel spins. Ho's 4f moment is left out, since its 4f electrons are held in the core.", "Band gap (vdW-DF3-opt2): none, so it is a metal. The density of states at the Fermi level, averaged over about 0.1 eV, is 0.36 per eV per atom."]}, "run_times": {"this_calculation": ["VASP, vdW-DF3-opt2 single point, 3 runs (3 atoms, light settings): from 18 s (400 k-points) to 31 s (400 k-points, spin-polarised) on 16 vCPUs, summing to 72 s.", "The learned potential PET-OMat, finite-difference Hessian to precondition DFT's relaxation, 2 runs (3 atoms): 8 to 11 s each on 4 vCPUs (AMD EPYC).", "VASP, vdW-DF3-opt2 relaxation, 2 runs (3 atoms, 3 steps): 85 s (400 k-points) and 2.5 min (1,944 k-points) on 16 vCPUs (AMD EPYC).", "VASP, vdW-DF3-opt2 single point with band energies (3 atoms, 864 k-points, bands at 153 k-points): 39 s on 16 vCPUs (AMD EPYC).", "Together these used 93 vCPU-minutes."]}}